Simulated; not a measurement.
{"formula": "Ho2CF2", "space_group": "P-3m1", "property": "band gap under pressure", "method": {"name": "r²SCAN, from cells of slightly less and more volume with the shape and atoms relaxed, at 0 K", "program": "our DFT code", "known_error": "In our tests of r²SCAN on nine mostly stiff crystals without moments, the gap's dE/d ln V was on average 1.0 eV from the measured one and its dE/dP 7 meV per GPa, though a soft crystal's error per GPa can be many times that; none of those tests used our PAW files with 4f in the core."}, "notes": ["With 4f held in the core, the band edges are those of the other electrons, and the real crystal may have a 4f level between them.", "The remaining notes are on the crystal's structure and ground state.", "Ho is calculated as trivalent, with its 4f electrons held in the core, so their moment and levels are left out. Its PAW file is pslibrary's, regenerated with an added f projector that was set by agreement with VASP.", "The gap in r²SCAN is typically 20 to 30% too narrow, by our tests."], "caution": "Some of these results are doubtful; see the notes after them.", "structure": {"cell": {"a": 3.633, "c": 6.25}, "sites": [["Ho", "2d", "1/3", "2/3", 0.2144], ["C", "1a", 0, 0, 0], ["F", "2d", "1/3", "2/3", 0.6125]], "relaxed_in": "r²SCAN", "starting_structure": "a calculated one from the Materials Project"}, "values": {"gap_slope_with_pressure_meV_per_GPa": -2.2, "gap_slope_with_log_volume_eV": 0.29, "least_direct_gap_slope_with_log_volume_eV": 0.68, "hydrostatic_bulk_modulus_GPa": 132}, "ground_state": {"method": "r²SCAN", "program": "our DFT code", "energy_above_hull_meV_per_atom": 0, "band_gap_eV": 1.42, "magnetic_order_without_4f_moments": "none"}, "notes_on_the_results": {"notes": ["With 2% less and more volume (steps of 0.02 in ln V), and the shape and atoms relaxed, the pressure changes by +2.78 and −2.52 GPa, which is a bulk modulus of 132 GPa. Each 1% of volume changes a by 0.29% and c by 0.41%.", "The r²SCAN gap changes by −5 meV when squeezed and by +6 meV when stretched, so dE/d ln V is 0.29 eV and dE/dP is −2.2 meV per GPa.", "The least direct gap changes by −13 meV when squeezed and by +14 meV when stretched, so its dE/d ln V is 0.68 eV and its dE/dP is −5.1 meV per GPa.", "A slope of under 1 eV in the volume is within the method's error, so even its sign is unsure."]}, "run_times": {"this_property": ["Our DFT code, r²SCAN relaxation in a fixed cell, 7 runs (5 atoms, 600 k-points): from 7 s (1 step) to 19 s (4 steps) on 4 vCPUs (AMD EPYC), summing to 83 s.", "Our DFT code, r²SCAN single point with band energies, 3 runs (5 atoms, 196 k-points): from 5 s (bands at 63 k-points) to 6 s (bands at 38 k-points) on 4 vCPUs (AMD EPYC), summing to 16 s.", "Together these used 6.6 vCPU-minutes."]}}